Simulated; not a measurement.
{"formula": "Hf4RuZn3", "space_group": "P4/mmm", "property": "electric field gradients and quadrupole couplings", "method": {"name": "r²SCAN", "program": "dft", "known_error": "In our tests on 74 crystals, 83 quadrupole couplings of various elements lay typically 10% from the measured ones, and within 25% four times in five, though small ones can be far off."}, "notes": ["The gradients are for atoms at rest. Vzz is the tensor's principal value of largest size. A coupling is the size of eQVzz/h, for the isotope's tabulated quadrupole moment Q (Stone, IAEA, INDC(NDS)-0833, 2021). A site's number counts its element's sites in the structure's order.", "Spin–orbit coupling is left out, which can move the gradients at and beside Hf. In our tests it moved some heavy elements' by next to nothing, and Bi's in Bi₂Se₃ by over half."], "caution": "Some of these results are doubtful; see the notes after them.", "structure": {"cell": {"a": 3.257, "c": 13.151}, "sites": [["Hf", "2g", 0, 0, 0.1217], ["Hf", "2g", 0, 0, 0.3744], ["Ru", "1c", 0.5, 0.5, 0], ["Zn", "1d", 0.5, 0.5, 0.5], ["Zn", "2h", 0.5, 0.5, 0.2496]], "relaxed_in": "r²SCAN", "starting_structure": "a calculated one from the Alexandria database"}, "values": {"sites": {"Hf1": {"Vzz_1e21_V_per_m2": 0.39, "asymmetry": 0.0, "isotope": "177Hf", "quadrupole_coupling_size_MHz": 32.1, "highest_NQR_line_MHz": 6.87}, "Hf2": {"Vzz_1e21_V_per_m2": -0.35, "asymmetry": 0.0, "isotope": "177Hf", "quadrupole_coupling_size_MHz": 28.7, "highest_NQR_line_MHz": 6.16}, "Ru": {"Vzz_1e21_V_per_m2": -3.32, "asymmetry": 0.0, "isotope": "101Ru", "quadrupole_coupling_size_MHz": 36.9, "highest_NQR_line_MHz": 11.1}, "Zn1": {"Vzz_1e21_V_per_m2": 0.45, "asymmetry": 0.0, "Vzz_axis": "along c", "isotope": "67Zn", "quadrupole_coupling_size_MHz": 1.34, "highest_NQR_line_MHz": 0.401}, "Zn2": {"Vzz_1e21_V_per_m2": 1.26, "asymmetry": 0.0, "Vzz_axis": "along c", "isotope": "67Zn", "quadrupole_coupling_size_MHz": 3.71, "highest_NQR_line_MHz": 1.11}}}, "ground_state": {"method": "r²SCAN", "program": "dft", "energy_above_hull_meV_per_atom": 22, "magnetic_order": "none"}, "notes_on_the_results": {"notes": ["At Hf1, Hf2 and Ru, a coarser mesh of k-points may change the gradient by up to a quarter, or by 0.04 × 10²¹ V/m² where it is small."]}, "run_times": {"this_property": ["r²SCAN single point with electric field gradients (8 atoms, 2,888 k-points): 19 s on 16 vCPUs (AMD EPYC).", "r²SCAN single point with electric field gradients (8 atoms, 1,350 k-points): 40 s on 4 vCPUs (AMD EPYC).", "Together these used 7.7 vCPU-minutes."]}}